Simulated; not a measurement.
{"formula": "Ba3Zr2O7", "space_group": "I4/mmm", "property": "effective masses", "method": {"name": "r²SCAN without spin–orbit coupling or phonons, as the bare bands' conductivity masses, averaged over each edge's carriers at 300 K", "program": "The DFT code and BoltzTraP2 26.3.1"}, "notes": ["A carrier's mass is the harmonic mean over directions.", "The distance to the next band is the least at one k-point, among the states within 0.1 eV of the edge.", "Values are capped at 50 mₑ. A heavier mass is only rough, and the interpolation's noise can make it far too light.", "Coordinates of k are in the reciprocal axes of the conventional cell.", "The remaining notes are on the crystal's structure and ground state.", "The gap in r²SCAN is typically 20 to 30% too narrow, by our tests."], "caution": "Some of these results are doubtful; see the notes after them.", "values": {"electron_mass_mₑ": 0.57, "electron_masses_by_direction_mₑ": {"in the ab plane": 0.38, "along c": "over 50"}, "electron_density_of_states_mass_mₑ": 1.1, "effective_density_of_conduction_states_at_300_K_per_cm3": 3e+19, "conduction_bottom_at": "Γ", "distance_to_the_next_conduction_band_eV": 0.14, "hole_mass_mₑ": 3.7, "hole_masses_by_direction_mₑ": {"in the ab plane": 4.5, "along c": 2.8}, "hole_density_of_states_mass_mₑ": 7.0, "effective_density_of_valence_states_at_300_K_per_cm3": 4.6e+20, "valence_top_at": "zone-boundary point k = (0.5, 0.5, 0)", "distance_to_the_next_valence_band_eV": 0.0}, "structure": {"cell": {"a": 4.203, "c": 21.854}, "sites": [["Ba", "2a", 0, 0, 0], ["Ba", "4e", 0, 0, 0.186], ["Zr", "4e", 0, 0, 0.4027], ["O", "2b", 0, 0, 0.5], ["O", "4e", 0, 0, 0.307], ["O", "8g", 0, 0.5, 0.0962]], "relaxed_in": "r²SCAN", "starting_structure": "a calculated one from the Materials Project"}, "ground_state": {"method": "r²SCAN", "program": "dft", "energy_above_hull_meV_per_atom": 0, "magnetic_order": "none"}, "notes_on_the_results": {"notes": ["Electrons, whose edge lies at Γ: 0.38 mₑ in the ab plane and 100 along c, with a harmonic mean of 0.57. Their density-of-states mass, with all bands and valleys, is 1.13 mₑ. At the edge's own wavevector, the next band lies 0.17 eV higher. Among the states within 0.1 eV of the edge, that vertical distance falls to about 0.14 eV."], "on_the_method": {"known_error": "We have no test on bands as narrow as its holes', whose masses depend strongly on the functional, and whose real carriers often hop as small polarons, while in our tests the electrons' masses of 12 semiconductors were 8% off HSE06's."}}, "run_times": {"this_property": ["r²SCAN single point with band energies (12 atoms, 64 k-points, bands at 35 k-points): 5 s on 4 vCPUs (AMD EPYC).", "r²SCAN single point with band energies, 5 runs (12 atoms, 64 k-points): from 5 s (bands at 169 k-points) to 15 s (bands at 320 k-points) on 16 vCPUs, summing to 50 s.", "BoltzTraP2, band interpolation and Boltzmann transport (12 atoms, 11 bands, 621 irreducible k-points): 19 s on 4 vCPUs (Intel Xeon).", "Together these used 15 vCPU-minutes."]}}